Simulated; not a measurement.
{"formula": "Ca2Mn2O2SeS", "space_group": "Cm", "property": "relaxed structure and formation energy", "method": {"name": "r²SCAN", "program": "our DFT code", "known_error": "On compounds other than oxides and halides in our tests, it missed measured formation enthalpies by 0.06 eV per atom and volumes by 1.6% on average. Its competing phases and elements may have used any of our builds. Put on one zero, their energies agreed within 0.13 meV per atom in nine of ten, but about one magnetic run in fifty ended in another state."}, "notes": ["A learned potential took the relaxation's first steps, and DFT finished it. No distortion of lower symmetry was looked for, except any that an order of spins or orbitals brings, so the crystal may be unstable against one.", "The hull is built from a list of measured and predicted phases of these elements, in the same method. Most of those were relaxed by a learned potential and then loosely by DFT, which in a few left the potential's cell as it was.", "In our tests the cohesive energies of 22 transition metals missed by 0.4 eV per atom on average, and a compound carries its elements' errors in proportion.", "A label such as Ca1 counts that element's sites, in the structure's order.", "Our list of phases has no other structure of this formula, so none was compared.", "Its gap is called direct or indirect in the zone of the magnetic cell, which is twice as large as the crystal's primitive cell and folds its bands.", "r²SCAN can choose the wrong magnetic order, or give one to a crystal that really has none."], "caution": "Some of these results are doubtful; see the notes after them.", "structure": {"cell": {"a": 13.447, "b": 3.821, "c": 5.857, "beta": 89.86}, "sites": [["Ca", "2a", 0, 0, 0], ["Ca", "2a", 0.3273, 0, 0.4977], ["Mn", "2a", 0.6029, 0, 0.596], ["Mn", "2a", 0.711, 0, 0.115], ["O", "2a", 0.5892, 0, 0.9367], ["O", "2a", 0.7339, 0, 0.4481], ["Se", "2a", 0.3263, 0, 0.9927], ["S", "2a", -0.0029, 0, 0.4937]], "relaxed_in": "r²SCAN", "before_relaxation": {"source": "a calculated one from the Open Quantum Materials Database", "space_group": "Cm", "cell": {"a": 13.636, "b": 3.832, "c": 5.933, "beta": 90.3}, "sites": [["Ca", "2a", 0, 0, 0], ["Ca", "2a", 0.3345, 0, 0.4921], ["Mn", "2a", 0.6081, 0, 0.603], ["Mn", "2a", 0.716, 0, 0.1127], ["O", "2a", 0.5879, 0, 0.9475], ["O", "2a", 0.7406, 0, 0.4522], ["Se", "2a", 0.3302, 0, 0.9833], ["S", "2a", 0.0007, 0, 0.4878]]}}, "values": {"formation_energy_eV_per_atom": -2.159, "energy_above_hull_meV_per_atom": 0, "cohesive_energy_eV_per_atom": 4.88, "band_gap_eV": 2.4, "gap_is_direct": false, "least_direct_gap_eV": 2.6, "density_g_per_cm3": 3.68, "volume_Å3_per_atom": 18.81, "magnetic_order": "antiferromagnetic", "kind_of_order_is_decided_in_this_method": true, "net_moment_μB_per_formula_unit": 0.0, "dimensions_of_bonding": 3, "is_polar": true, "nearest_neighbours_Å": {"Mn–O": 1.95, "Ca–O": 2.29, "Mn–S": 2.46, "Mn–Se": 2.56}, "neighbours": {"Ca1 and Ca2": "2 O at 2.29 to 2.31 Å (112 to 113° apart), 2 S at 2.89 to 2.98 Å and 2 Se at 2.90 to 3.02 Å", "Mn1": "2 O at 1.96 and 2.00 Å (121° apart) and 2 S at 2.46 Å [MnO₂S₂ tetrahedron, angles 101 to 121°]", "Mn2": "2 O at 1.95 and 1.98 Å (132° apart) and 2 Se at 2.56 Å [MnO₂Se₂, with angles of 96, 100, 111 and 132°]", "O1 and O2": "2 Mn at 1.95 to 2.00 Å (107 to 117° apart) and 2 Ca at 2.29 to 2.31 Å", "Se": "2 Mn at 2.56 Å (96° apart) and 4 Ca (1 at 2.90, 1 at 2.96 and 2 at 3.02 Å)", "S": "2 Mn at 2.46 Å (102° apart) and 4 Ca (1 at 2.89, 1 at 2.97 and 2 at 2.98 Å)"}, "shortest_distances_of_other_pairs_Å": {"Mn–Mn": 3.17, "Ca–Mn": 3.34, "Ca–Ca": 3.82}, "lowest_mixture_of_other_formulas": [{"formula": "MnO", "space_group": "I-4m2", "share_of_atoms": 0.5, "formation_energy_eV_per_atom": -1.911, "structure_is_from": "our own calculations"}, {"formula": "CaS", "space_group": "Fm-3m", "share_of_atoms": 0.25, "formation_energy_eV_per_atom": -2.461, "structure_is_from": "the Materials Project"}, {"formula": "CaSe", "space_group": "Fm-3m", "share_of_atoms": 0.25, "formation_energy_eV_per_atom": -2.324, "structure_is_from": "the Materials Project"}], "energy_above_that_mixture_meV_per_atom": -8}, "repeats": [{"of": "relaxation and ground state", "report": ["VASP relaxed Ca₂Mn₂O₂SeS again in r²SCAN, from our DFT code's structure but with its own starting spins, with VASP's own PAW files and energies of the elements. Our DFT code's values are in brackets.", "It has space group Cm, with a = 13.444 Å (13.447 Å), b = 3.818 Å (3.821 Å), c = 5.859 Å (5.857 Å), β = 89.87° (89.86°), and no atom shifted by more than 0.006 Å within the cell.", "Formation energy: −2.166 eV per atom (−2.159).", "Volume: 18.80 Å³ per atom (18.81).", "Gap: 2.41 eV (2.40).", "Net moment: 0.00 μB per formula unit (0.00).", "Largest site moment: 3.75 μB (3.75).", "Magnetism: antiferromagnetic, with no net moment. Spins are opposed in all of the Mn1–Mn2 pairs at 3.17 Å and in all at 3.37 Å. The moments within atomic spheres, whose radii are about 0.4 of each atom's shortest bond and so grow with it, are Mn1 ±3.75, Mn2 ±3.71 μB.", "This is the lowest state found from 12 collinear starts. On the structure relaxed from parallel spins, rougher runs with fewer k-points give the states these energies in meV per Mn, by the share of pairs that are opposed: this order (all of Mn1–Mn2 at 3.29 Å, all at 3.37 Å, all of Mn1–Mn1 at 3.83 Å and half of Mn1–Mn2 at 6.26 Å), −143; all of Mn1–Mn2 at 3.29 Å, none at 3.37 Å, all of Mn1–Mn1 at 3.83 Å and half of Mn1–Mn2 at 6.26 Å, −105; none of Mn1–Mn2 at 3.29 Å, all at 3.37 Å, all of Mn1–Mn1 at 3.83 Å and half of Mn1–Mn2 at 6.26 Å, −96; parallel, 0. With each relaxed and with the full k-points, this state lies 154 meV per Mn below parallel spins. The list leaves out further states, from −93 up."], "run_times": {"this_calculation": ["The learned potential PET-OMat, finite-difference Hessian to precondition DFT's relaxation, 2 runs: 7 s (8 atoms) and 13 s (16 atoms) on 4 vCPUs (AMD EPYC)."]}}], "notes_on_the_results": {"notes": ["Through its 2 O, 2 Se and 2 S, each Ca shares edges with 6 Ca and 3 Mn, and corners with 2 Ca (Ca–S/Se–Ca 178 to 179°) and 6 Mn. Through its 2 O and 2 S, Mn1 shares edges with 3 Ca, and corners with 6 Ca and 4 Mn (Mn–O/S–Mn 102 to 117°). Through its 2 O and 2 Se, Mn2 shares edges with 3 Ca, and corners with 6 Ca and 4 Mn (Mn–O/Se–Mn 96 to 117°).", "The formation energy is relative to fcc Ca, antiferromagnetic δ-Mn (lower in r²SCAN than its usual form), O₂ molecules, trigonal Se and orthorhombic S₈.", "The MnO in the mixture lies 37 meV per atom below its usual form, which is in space group Fm-3m (COD 9006658).", "Without a U, the gap in r²SCAN of a compound with moments on an open d shell can be several times too narrow."]}, "run_times": {"relaxation_and_ground_state": ["The learned potential PET-OMat, first guess at the structure, which DFT may not use (8 atoms): 7 s on 4 vCPUs (Intel Xeon).", "Our DFT code, r²SCAN single point, 13 runs (spin-polarised): from 12 s (8 atoms, 60 k-points, light settings) to 23 s (16 atoms, 40 k-points, light settings) on 4 vCPUs (AMD EPYC), summing to 3.8 min.", "Our DFT code, r²SCAN single point, 4 runs (spin-polarised): from 8 s (16 atoms, 36 k-points, light settings) to 41 s (16 atoms, 144 k-points) on 16 vCPUs (AMD EPYC), summing to 71 s.", "Our DFT code, r²SCAN relaxation, 2 runs (spin-polarised, 6 steps): 13 s (8 atoms, 60 k-points) and 26 s (16 atoms, 36 k-points) on 16 vCPUs (AMD EPYC).", "Our DFT code, r²SCAN single point with band energies, 3 runs (16 atoms, 144 k-points, spin-polarised): from 37 s (bands at 17 k-points) to 76 s (bands at 145 k-points) on 16 vCPUs (AMD EPYC), summing to 2.6 min.", "Together these used 87 vCPU-minutes."]}}